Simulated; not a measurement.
{"formula": "La2ScIr3Ge4", "space_group": "P-4m2", "property": "orbital make-up of the electronic states", "method": {"name": "r²SCAN, with Löwdin's projections of the states", "program": "our DFT code", "known_error": "In our tests on 61 crystals, our DFT code and VASP agreed within 0.05 eV on a centre and 1 point on a share nine times in ten, but another choice of orbitals often changes a share by 10 to 60% of itself, and typically moves a centre by 0.1 eV, or by 0.3 for an early metal's d and 0.7 for a metal's p."}, "notes": ["Our DFT code projects the states on free atoms' orbitals, made orthogonal by Löwdin's method, and our own script averages over energy, so counts and shares are approximate.", "A shell's centre is the mean energy of the middle 80% of its filled states, over all its element's atoms, and its marks are the means around their 10% and 90% points. Its count includes its share of the bonds, so a formally empty shell has one too.", "Energies are from the Fermi level, and states are counted down to −12 eV, or −17 for La 5d, Sc 3d, Ge 4s and Ge 4p. A shell may have gaps between its marks, so its centre is a mean and needn't be a level. Weight in a distant band can pull a mark far out, and the centre too.", "Densities of states are of both spins, and are converged to about 5%, except beside narrow peaks and in dips. Those at the Fermi level are averaged over about 0.1 eV, so beside a steep edge they take in its tail.", "The rest of the states lies in shells that aren't named, such as most elements' outer s, or in no orbital, as between the atoms. Most metals' empty p shells aren't projected on, so their neighbours' counts and shares take in part of that weight.", "The d shells of La and Sc are wide enough to take in part of the neighbours' states, so their weight in the filled states and at the Fermi level can be too high.", "The f shell of La is empty in the free atom, so its count is mixed in from other states, and its weight in the filled states and at the Fermi level depends much on the projection.", "These states are calculated without spin–orbit coupling, which would split Ir 5d."], "structure": {"cell": {"a": 4.293, "c": 10.72}, "sites": [["La", "2g", 0, 0.5, 0.2642], ["Sc", "1a", 0, 0, 0], ["Ir", "1b", 0.5, 0.5, 0], ["Ir", "2g", 0, 0.5, 0.6177], ["Ge", "1c", 0.5, 0.5, 0.5], ["Ge", "1d", 0, 0, 0.5], ["Ge", "2g", 0, 0.5, 0.8494]], "relaxed_in": "r²SCAN", "starting_structure": "a calculated one from the Alexandria database"}, "values": {"filled_shells": {"La 5d": {"electrons_per_atom": 2.1, "centre_eV": -2.62, "lower_mark_eV": -7.9, "upper_mark_eV": -0.4}, "La 4f": {"electrons_per_atom": 0.2, "centre_eV": -1.71, "lower_mark_eV": -5.1, "upper_mark_eV": -0.2}, "Sc 3d": {"electrons_per_atom": 1.8, "centre_eV": -1.91, "lower_mark_eV": -6.1, "upper_mark_eV": -0.3}, "Ir 5d": {"electrons_per_atom": 8.1, "centre_eV": -2.74, "lower_mark_eV": -4.9, "upper_mark_eV": -1.0}, "Ge 4s": {"electrons_per_atom": 1.4, "centre_eV": -9.03, "lower_mark_eV": -10.8, "upper_mark_eV": -4.8}, "Ge 4p": {"electrons_per_atom": 2.9, "centre_eV": -3.28, "lower_mark_eV": -6.5, "upper_mark_eV": -0.7}}, "states_at_the_fermi_level_per_eV_per_atom": 0.57, "mean_states_per_eV_per_atom_in_ranges_from_the_fermi_level": {"−1.5 to 0 eV": 0.71, "−0.3 to 0 eV": 0.58, "0 to 0.3 eV": 0.56, "0 to 1.5 eV": 0.43}, "shares_at_the_fermi_level_percent": {"Ir 5d": 31, "Ge 4p": 27, "La 5d": 18, "Sc 3d": 11, "La 4f": 4, "Ge 4s": 3, "the rest": 7}, "states_at_the_fermi_level_per_eV_per_atom_of_its_element": {"La 5d": 0.51, "La 4f": 0.12, "Sc 3d": 0.61, "Ir 5d": 0.59, "Ge 4s": 0.043, "Ge 4p": 0.38}}, "ground_state": {"method": "r²SCAN", "program": "our DFT code", "energy_above_hull_meV_per_atom": 86, "magnetic_order": "none"}, "notes_on_the_results": {"notes": ["Within 1.5 eV of the Fermi level the density of states, per eV and atom and averaged over about 0.1 eV, is highest (0.87) at −1.00 eV. Within 1.5 eV of the Fermi level it is lowest (0.23) at +1.20 eV."]}, "run_times": {"this_property": ["Our DFT code, r²SCAN single point with density of states (10 atoms, 256 k-points, 1,350-point k-mesh for the density of states): 31 s on 16 vCPUs (AMD EPYC)."]}}